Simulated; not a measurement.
{"material": "SrZr₀.₂₅Ti₀.₇₅O₃/AgSbO₃ on SrTiO₃(001)", "family": "junctions of perovskite oxides", "design": {"substrate": "SrTiO3", "face": "001", "first": "SrZr0.25Ti0.75O3", "second": "AgSbO3"}, "junction": "SrZr₀.₂₅Ti₀.₇₅O₃/AgSbO₃ on SrTiO₃(001)", "structure": "perovskite", "substrate": "SrTiO₃", "face": "(001)", "method": {"program": "dft", "version": "0.2.0 for most permittivities and relaxations of superlattices", "settings": "PAW at 520 eV. Each layer is relaxed in r²SCAN as a strained bulk crystal. Its band edges are those of a dielectric-dependent hybrid, which is PBE0 with its share of exact exchange set once to the inverse of the layer's electronic permittivity in r²SCAN. r²SCAN adds the shifts from a finer k-mesh and from spin–orbit coupling. The potentials at the atoms of an r²SCAN superlattice line up the two layers, whose middles are held while the interfaces relax, and the barriers are the mean of its two interfaces'."}, "check_against_measurements": {"summary": "The barrier for holes was compared with five measured junctions (Schafranek et al., 2011; Treske et al., 2015; Baniecki et al., 2017; Kim et al., 2019; Hoffmann et al., 2026), which are too few for a verdict. Two of the five are photoemission values that their authors think 0.3 and 0.4 eV too small, and two more junctions were left out since laboratories disagree. Its mean error was 0.58 eV in a value, more than the measured values' mean size of 0.34 eV, and 0.43 eV in a change between two junctions, which beats predicting no change (0.73 eV) only through one of the five. Two barriers calculated as 1.1 eV were measured as 0.16 and 0.30 eV, and one calculated as −0.54 eV as 0.15 eV. HSE06, which hadn't been chosen beforehand, did better on the same five, with 0.37 eV in a value and 0.16 eV in a change. The barrier for electrons did worse than predicting no change, with a mean error of 1.2 eV on six junctions, whose values were derived from valence offsets and gaps, or from tunnelling fits that their authors call underestimates (Kim et al., 2017 and 2019; Cho et al., 2021). Alloys and the gaps are unchecked.", "properties": {"barrier for holes": {"bar": "missed, with too few cases, an error in a change of 0.43 eV, against a bar of 0.35 and 0.73 for predicting no change, and an error in a value of 0.58 eV, against a bar of 0.17", "least_change_taken_as_resolved": "0.75 eV"}}, "failed": {"barrier for electrons": "an error in a change of 0.83 eV, against a bar of 0.13 and 0.27 for predicting no change"}}, "warnings": "An alloy is one small ordered cell, the interfaces are undoped, and the atoms don't vibrate. Whether a layer could be grown, or would relax its strain, separate or take another structure, is untested. Each bulk layer keeps a centre of inversion, so a ferroelectric is calculated unpolarised. The superlattice's free planes can polarise. In five junctions with a titanate, barring their moves in the plane changed the r²SCAN line-up by up to 0.05 eV. Relaxed in the DFT code's r²SCAN, eleven alloys' lattice constants lay from 0.1% below to 0.8% above the interpolated ones, so an alloy's strains can be out by that much. Two B cations in equal amounts are in rock-salt order, whose gap may be far from a random alloy's. The layers share an AO plane at one interface and a BO₂ plane at the other, and the barriers are the mean of the two. Those planes leave no charge even where the cations' valences differ, so any electron gas is left out.", "definitions": "The barrier for electrons is the second layer's conduction edge less the first's, and that for holes is the first's valence edge less the second's. Of the four methods, the last is the result, and the only one that the check against measurements speaks of. The substrate only sets the lattice in the plane. Strain is positive under tension, against a lattice that in an alloy is interpolated linearly between calculated ones.", "barriers_from_the_first_layer_into_the_second_eV": {"r²SCAN": {"electrons": -1.803, "holes": -0.462}, "HSE06": {"electrons": -2.273, "holes": -0.223}, "dielectric-dependent hybrid": {"electrons": -2.242, "holes": -0.447}, "that hybrid with spin–orbit coupling": {"electrons": -2.234, "holes": -0.504}}, "calculated_alignment": "straddling (type I)", "layers": [{"material": "SrZr₀.₂₅Ti₀.₇₅O₃", "is_an_ordered_model_of_an_alloy": true, "strains_along_the_cell_vectors_in_the_plane_percent": [-1.29, -1.29], "principal_strains_in_the_plane_percent": [-1.29, -1.29], "strain_along_the_growth_percent": 1.5, "mean_bonds_A": {"Zr–O": 2.066, "Ti–O": 1.961}, "mean_B_O_B_angles_degrees": {"in the plane": 164.4, "across the plane": 180.0}, "electronic_permittivity_r2scan": 5.23, "share_of_exact_exchange": 0.191, "orbitals_of_the_edges_r2scan": {"valence": {"O 2p": 0.995}, "conduction": {"Ti 3d": 0.998}}, "gap_eV": {"r²SCAN": 2.454, "HSE06": 3.543, "dielectric-dependent hybrid": 3.744, "that hybrid with spin–orbit coupling": 3.737}, "structure_before_relaxing_A": {"symbols": ["O", "O", "O", "O", "O", "O", "O", "O", "O", "O", "O", "O", "Zr", "Ti", "Ti", "Ti", "Sr", "Sr", "Sr", "Sr"], "cell": [[5.524, 0.0, 0.0], [0.0, 5.524, 0.0], [0.0, 0.0, 7.97573]], "positions": [[1.2429, 1.5191, -0.199392], [4.0049, 1.2429, 0.199392], [1.5191, 4.2811, -0.199392], [4.2811, 4.0049, 0.199392], [0.276202, 0.0, 1.993933], [2.485798, 2.762, 1.993933], [1.2429, 1.5191, 4.187257], [4.0049, 1.2429, 3.788473], [1.5191, 4.2811, 4.187257], [4.2811, 4.0049, 3.788473], [-0.276202, 0.0, 5.981798], [3.038202, 2.762, 5.981798], [0.0, 0.0, 0.0], [2.762, 2.762, 0.0], [0.0, 0.0, 3.987865], [2.762, 2.762, 3.987865], [2.762, 0.0, 1.993933], [0.0, 2.762, 1.993933], [2.762, 0.0, 5.981798], [0.0, 2.762, 5.981798]]}, "structure_after_relaxing_A": {"symbols": ["O", "O", "O", "O", "O", "O", "O", "O", "O", "O", "O", "O", "Zr", "Ti", "Ti", "Ti", "Sr", "Sr", "Sr", "Sr"], "cell": [[5.524, 0.0, 0.0], [0.0, 5.524, 0.0], [-3e-06, -6.4e-05, 8.032867]], "positions": [[1.136421, 1.719562, 8.032542], [3.804376, 1.136423, 0.000415], [1.719621, 4.387513, 8.032452], [4.387575, 3.804374, 0.000325], [0.000551, -8.6e-05, 2.076974], [2.761476, 2.762093, 2.030504], [1.470504, 1.292561, 4.016728], [4.231402, 1.47047, 4.016021], [1.292595, 4.053466, 4.016846], [4.053493, 4.231375, 4.016139], [5.523446, 2.3e-05, 5.955893], [2.76252, 2.761844, 6.002363], [0.0, -0.0, 0.0], [2.762, 2.762, 0.0], [-2e-06, -3.2e-05, 4.016433], [2.761998, 2.761968, 4.016433], [2.761922, -6e-05, 2.084478], [7.1e-05, 2.761968, 2.084469], [2.762074, -4e-06, 5.948389], [-7.5e-05, 2.761968, 5.948398]]}}, {"material": "AgSbO₃", "is_an_ordered_model_of_an_alloy": false, "strains_along_the_cell_vectors_in_the_plane_percent": [0.05, 0.05], "principal_strains_in_the_plane_percent": [0.05, 0.05], "strain_along_the_growth_percent": -0.03, "mean_bonds_A": {"Sb–O": 1.999}, "mean_B_O_B_angles_degrees": {"in the plane": 155.3, "across the plane": 155.1}, "electronic_permittivity_r2scan": 6.03, "share_of_exact_exchange": 0.166, "orbitals_of_the_edges_r2scan": {"valence": {"O 2s": 0.007, "O 2p": 0.339, "Sb 5p": 0.006, "Ag 4d": 0.645}, "conduction": {"O 2s": 0.174, "O 2p": 0.365, "Sb 5s": 0.211, "Ag 5s": 0.159, "Ag 4d": 0.089}}, "gap_eV": {"r²SCAN": 0.189, "HSE06": 1.047, "dielectric-dependent hybrid": 1.056, "that hybrid with spin–orbit coupling": 0.999}, "structure_before_relaxing_A": {"symbols": ["O", "O", "O", "O", "O", "O", "O", "O", "O", "O", "O", "O", "Sb", "Sb", "Sb", "Sb", "Ag", "Ag", "Ag", "Ag"], "cell": [[5.524, 0.0, 0.0], [0.0, 5.524, 0.0], [0.0, 0.0, 7.805455]], "positions": [[1.2429, 1.5191, -0.195133], [4.0049, 1.2429, 0.195133], [1.5191, 4.2811, -0.195133], [4.2811, 4.0049, 0.195133], [0.276204, 0.0, 1.951364], [2.485796, 2.762, 1.951364], [1.5191, 1.2429, 4.097861], [4.2811, 1.5191, 3.707595], [1.2429, 4.0049, 4.097861], [4.0049, 4.2811, 3.707595], [-0.276204, 0.0, 5.854092], [3.038204, 2.762, 5.854092], [0.0, 0.0, 0.0], [2.762, 2.762, 0.0], [0.0, 0.0, 3.902728], [2.762, 2.762, 3.902728], [2.762, 0.0, 1.951364], [0.0, 2.762, 1.951364], [2.762, 0.0, 5.854092], [0.0, 2.762, 5.854092]]}, "structure_after_relaxing_A": {"symbols": ["O", "O", "O", "O", "O", "O", "O", "O", "O", "O", "O", "O", "Sb", "Sb", "Sb", "Sb", "Ag", "Ag", "Ag", "Ag"], "cell": [[5.524, 0.0, 0.0], [0.0, 5.524, 0.0], [0.0, 0.032495, 7.805707]], "positions": [[1.16808, 1.625735, 7.500902], [3.93008, 1.16876, 0.304805], [1.59392, 4.387735, 7.500902], [4.35592, 3.93076, 0.304805], [0.431335, 0.008124, 1.951427], [2.330665, 2.770124, 1.951427], [1.59392, 1.185007, 4.207658], [4.35592, 1.609488, 3.598049], [1.16808, 3.947007, 4.207658], [3.93008, 4.371488, 3.598049], [5.092665, 0.024371, 5.85428], [3.193335, 2.786371, 5.85428], [0.0, 0.0, -0.0], [2.762, 2.762, 0.0], [0.0, 0.016247, 3.902853], [2.762, 2.778247, 3.902853], [2.759976, 0.008124, 1.951427], [0.002024, 2.770124, 1.951427], [2.764024, 0.024371, 5.85428], [-0.002024, 2.786371, 5.85428]]}}], "superlattice": {"thicknesses_A": {"AgSbO₃": 21.5, "SrZr₀.₂₅Ti₀.₇₅O₃": 26.1}, "atoms_held": [1, 3, 6, 8, 11, 14, 17, 20, 23, 26, 29, 31, 34, 36, 39, 42, 45, 48, 51, 53, 56, 59, 63, 66, 70, 73, 76, 79, 82, 85, 89, 92, 95, 98, 102, 105, 108, 111, 115, 118], "structure_before_relaxing_A": {"symbols": ["O", "O", "O", "O", "O", "O", "O", "O", "O", "O", "O", "O", "O", "O", "O", "O", "O", "O", "O", "O", "O", "O", "O", "O", "O", "O", "O", "O", "O", "O", "O", "O", "O", "Sb", "Sb", "Sb", "Sb", "Sb", "Sb", "Sb", "Sb", "Sb", "Sb", "Sb", "Ag", "Ag", "Ag", "Ag", "Ag", "Ag", "Ag", "Ag", "Ag", "Ag", "Ag", "O", "O", "O", "O", "O", "O", "O", "O", "O", "O", "O", "O", "O", "O", "O", "O", "O", "O", "O", "O", "O", "O", "O", "O", "O", "O", "O", "O", "O", "O", "O", "O", "O", "O", "O", "O", "O", "O", "O", "Zr", "Zr", "Zr", "Ti", "Ti", "Ti", "Ti", "Ti", "Ti", "Ti", "Ti", "Ti", "Ti", "Sr", "Sr", "Sr", "Sr", "Sr", "Sr", "Sr", "Sr", "Sr", "Sr", "Sr", "Sr", "Sr"], "cell": [[5.524, 0.0, 0.0], [0.0, 5.524, 0.0], [-1e-05, 0.089153, 47.572512]], "positions": [[1.16807, 1.682393, 47.267707], [1.16808, 1.625735, 7.500902], [1.16808, 1.65823, 15.306609], [3.93008, 1.201255, 8.110512], [3.93008, 1.23375, 15.916219], [1.59391, 4.444393, 47.267707], [1.59392, 4.387735, 7.500902], [1.59392, 4.42023, 15.306609], [4.35592, 3.963255, 8.110512], [4.35592, 3.99575, 15.916219], [0.431335, 0.008124, 1.951427], [0.431335, 0.040619, 9.757134], [0.431335, 0.073114, 17.562841], [2.330665, 2.770124, 1.951427], [2.330665, 2.802619, 9.757134], [2.330665, 2.835114, 17.562841], [1.59392, 1.185007, 4.207658], [1.59392, 1.217502, 12.013365], [1.59392, 1.249997, 19.819072], [4.35592, 1.609488, 3.598049], [4.35592, 1.641983, 11.403756], [4.35592, 1.674478, 19.209463], [1.16808, 3.947007, 4.207658], [1.16808, 3.979502, 12.013365], [1.16808, 4.011997, 19.819072], [3.93008, 4.371488, 3.598049], [3.93008, 4.403983, 11.403756], [3.93008, 4.436478, 19.209463], [5.092665, 0.024371, 5.85428], [5.092665, 0.056866, 13.659987], [3.193335, 2.786371, 5.85428], [3.193335, 2.818866, 13.659987], [3.193335, 2.851361, 21.465694], [0.0, 0.0, 0.0], [0.0, 0.032495, 7.805707], [0.0, 0.06499, 15.611414], [2.762, 2.794495, 7.805707], [2.762, 2.82699, 15.611414], [0.0, 0.016247, 3.902853], [0.0, 0.048742, 11.70856], [0.0, 0.081237, 19.514267], [2.762, 2.778247, 3.902853], [2.762, 2.810742, 11.70856], [2.762, 2.843237, 19.514267], [2.759976, 0.008124, 1.951427], [2.759976, 0.040619, 9.757134], [2.759976, 0.073114, 17.562841], [0.002024, 2.770124, 1.951427], [0.002024, 2.802619, 9.757134], [0.002024, 2.835114, 17.562841], [2.764024, 0.024371, 5.85428], [2.764024, 0.056866, 13.659987], [5.521976, 2.786371, 5.85428], [5.521976, 2.818866, 13.659987], [5.521976, 2.851361, 21.465694], [1.136424, 1.808971, 23.473586], [1.136421, 1.808907, 31.506453], [1.136418, 1.808843, 39.53932], [3.804376, 1.225768, 23.474326], [3.804373, 1.225704, 31.507193], [3.80437, 1.22564, 39.54006], [3.804376, 1.136423, 0.000415], [1.719624, 4.476922, 23.473496], [1.71962, 4.476858, 31.506363], [1.719618, 4.476794, 39.53923], [4.387574, 3.893719, 23.474236], [4.387572, 3.893655, 31.507103], [4.387568, 3.893591, 39.53997], [4.387575, 3.804374, 0.000325], [0.000551, 0.089259, 25.550885], [0.000548, 0.089195, 33.583752], [0.000545, 0.089131, 41.616619], [2.761476, 2.851438, 25.504415], [2.761472, 2.851374, 33.537282], [2.76147, 2.85131, 41.570149], [1.470504, 1.381906, 27.490639], [1.4705, 1.381842, 35.523506], [1.470498, 1.381778, 43.556373], [4.231402, 1.559815, 27.489932], [4.231398, 1.559751, 35.522799], [4.231396, 1.559687, 43.555666], [1.292594, 4.142811, 27.490757], [1.292592, 4.142747, 35.523624], [1.292588, 4.142683, 43.556491], [4.053492, 4.32072, 27.49005], [4.053489, 4.320656, 35.522917], [4.053486, 4.320592, 43.555784], [5.523448, 0.089432, 21.396937], [5.523445, 0.089368, 29.429804], [5.523442, 0.089304, 37.462671], [5.523439, 0.08924, 45.495538], [2.76252, 2.851189, 29.476274], [2.762516, 2.851125, 37.509141], [2.762514, 2.851061, 45.542008], [-0.0, 0.089345, 23.473911], [-3e-06, 0.089281, 31.506778], [-6e-06, 0.089217, 39.539645], [2.762, 2.851345, 23.473911], [2.761997, 2.851281, 31.506778], [2.761994, 2.851217, 39.539645], [2.762, 2.762, 0.0], [-3e-06, 0.089313, 27.490344], [-6e-06, 0.089249, 35.523211], [-9e-06, 0.089185, 43.556078], [2.761997, 2.851313, 27.490344], [2.761994, 2.851249, 35.523211], [2.761992, 2.851185, 43.556078], [2.761922, 0.089285, 25.558389], [2.761918, 0.089221, 33.591256], [2.761916, 0.089157, 41.624123], [7.1e-05, 2.851313, 25.55838], [6.8e-05, 2.851249, 33.591247], [6.5e-05, 2.851185, 41.624114], [2.762076, 0.089405, 21.389433], [2.762073, 0.089341, 29.4223], [2.76207, 0.089277, 37.455167], [2.762068, 0.089213, 45.488034], [5.523924, 2.851313, 29.422309], [5.523922, 2.851249, 37.455176], [5.523919, 2.851185, 45.488043]]}, "structure_after_relaxing_A": {"symbols": ["O", "O", "O", "O", "O", "O", "O", "O", "O", "O", "O", "O", "O", "O", "O", "O", "O", "O", "O", "O", "O", "O", "O", "O", "O", "O", "O", "O", "O", "O", "O", "O", "O", "Sb", "Sb", "Sb", "Sb", "Sb", "Sb", "Sb", "Sb", "Sb", "Sb", "Sb", "Ag", "Ag", "Ag", "Ag", "Ag", "Ag", "Ag", "Ag", "Ag", "Ag", "Ag", "O", "O", "O", "O", "O", "O", "O", "O", "O", "O", "O", "O", "O", "O", "O", "O", "O", "O", "O", "O", "O", "O", "O", "O", "O", "O", "O", "O", "O", "O", "O", "O", "O", "O", "O", "O", "O", "O", "O", "Zr", "Zr", "Zr", "Ti", "Ti", "Ti", "Ti", "Ti", "Ti", "Ti", "Ti", "Ti", "Ti", "Sr", "Sr", "Sr", "Sr", "Sr", "Sr", "Sr", "Sr", "Sr", "Sr", "Sr", "Sr", "Sr"], "cell": [[5.524, 0.0, 0.0], [0.0, 5.524, 0.0], [-1e-05, 0.089153, 47.572512]], "positions": [[1.299661, 1.533564, 47.275037], [1.16808, 1.625735, 7.500902], [1.161334, 1.669888, 15.331368], [3.93008, 1.201255, 8.110512], [3.926031, 1.235188, 15.918923], [1.483366, 4.29098, 47.274543], [1.59392, 4.387735, 7.500902], [1.593534, 4.425033, 15.284187], [4.35592, 3.963255, 8.110512], [4.364915, 3.992687, 15.889515], [0.402552, -0.047158, 1.943468], [0.431335, 0.040619, 9.757134], [0.414, 0.015397, 17.536296], [2.43508, 2.744481, 1.921519], [2.330665, 2.802619, 9.757134], [2.355919, 2.921261, 17.560003], [1.614324, 1.163547, 4.164993], [1.59392, 1.217502, 12.013365], [1.637351, 1.231334, 19.691347], [4.388633, 1.634916, 3.572035], [4.35592, 1.641983, 11.403756], [4.381703, 1.715053, 19.189624], [1.143078, 3.92449, 4.169986], [1.16808, 3.979502, 12.013365], [1.178473, 4.042669, 19.861542], [3.902153, 4.402661, 3.579925], [3.93008, 4.403983, 11.403756], [3.868476, 4.529192, 19.344001], [5.097852, 0.026691, 5.848576], [5.092665, 0.056866, 13.659987], [3.184476, 2.78529, 5.840738], [3.193335, 2.818866, 13.659987], [3.061803, 2.831104, 21.448641], [0.014434, -0.022521, 0.001322], [0.0, 0.032495, 7.805707], [-0.001496, 0.066917, 15.596365], [2.762, 2.794495, 7.805707], [2.763719, 2.836177, 15.609965], [-0.001898, 0.016145, 3.894672], [0.0, 0.048742, 11.70856], [0.010375, 0.103112, 19.465894], [2.761336, 2.780757, 3.877458], [2.762, 2.810742, 11.70856], [2.768522, 2.857091, 19.518198], [2.797595, 0.043824, 1.845783], [2.759976, 0.040619, 9.757134], [2.767993, 0.080296, 17.547159], [0.00296, 2.778805, 1.847667], [0.002024, 2.802619, 9.757134], [0.015409, 2.854405, 17.554842], [2.759173, 0.019238, 5.841018], [2.764024, 0.056866, 13.659987], [5.522116, 2.778914, 5.842029], [5.521976, 2.818866, 13.659987], [5.509175, 2.877537, 21.642909], [1.188163, 1.769107, 23.4249], [1.136421, 1.808907, 31.506453], [1.128418, 1.812426, 39.529008], [3.819092, 1.259637, 23.668724], [3.804373, 1.225704, 31.507193], [3.810212, 1.229721, 39.576958], [4.022043, 1.230172, 0.04814], [1.662827, 4.448003, 23.504084], [1.71962, 4.476858, 31.506363], [1.722492, 4.484093, 39.531248], [4.285296, 3.997332, 23.688807], [4.387572, 3.893655, 31.507103], [4.383111, 3.9006, 39.580547], [4.271742, 3.976086, 0.050877], [0.09919, 0.134726, 25.573841], [0.000548, 0.089195, 33.583752], [0.075858, 0.086951, 41.647858], [2.648906, 2.833235, 25.538105], [2.761472, 2.851374, 33.537282], [2.69125, 2.844607, 41.581804], [1.459404, 1.390405, 27.574749], [1.4705, 1.381842, 35.523506], [1.424748, 1.408558, 43.660261], [4.207992, 1.539389, 27.478872], [4.231398, 1.559751, 35.522799], [4.198864, 1.517013, 43.509966], [1.304619, 4.148537, 27.541673], [1.292592, 4.142747, 35.523624], [1.319972, 4.175686, 43.654923], [4.07232, 4.291084, 27.456434], [4.053489, 4.320656, 35.522917], [4.08416, 4.286668, 43.502908], [5.293896, 0.180032, 21.397638], [5.484715, 0.080152, 29.438269], [5.523442, 0.089304, 37.462671], [5.347895, 0.060235, 45.575028], [2.789918, 2.860349, 29.489401], [2.762516, 2.851125, 37.509141], [2.907594, 2.835656, 45.539012], [-0.012814, 0.094962, 23.475914], [-3e-06, 0.089281, 31.506778], [0.001952, 0.086532, 39.543587], [2.762624, 2.836616, 23.60065], [2.761997, 2.851281, 31.506778], [2.748963, 2.849866, 39.567353], [2.731793, 2.754526, 0.03628], [0.001026, 0.077279, 27.489664], [-6e-06, 0.089249, 35.523211], [-0.003667, 0.086078, 43.568915], [2.747718, 2.830344, 27.536317], [2.761994, 2.851249, 35.523211], [2.773991, 2.851485, 43.605497], [2.75452, 0.051668, 25.594196], [2.761918, 0.089221, 33.591256], [2.758271, 0.084439, 41.64293], [-0.000695, 2.835573, 25.570695], [6.8e-05, 2.851249, 33.591247], [0.002745, 2.845397, 41.644596], [2.757458, 0.065131, 21.596797], [2.768562, 0.076779, 29.431679], [2.76207, 0.089277, 37.455167], [2.762431, 0.104591, 45.51564], [5.514426, 2.845334, 29.427743], [5.523922, 2.851249, 37.455176], [5.514692, 2.852623, 45.51917]]}}, "run_times": ["r²SCAN relaxation of a strained layer in the DFT code, 4 runs (20 atoms): 33 to 154 s each on 16 vCPUs (AMD EPYC, Intel Xeon).", "r²SCAN bands and permittivity of a strained layer in the DFT code, 2 runs (20 atoms): 134 to 142 s each on 16 vCPUs (AMD EPYC).", "r²SCAN, HSE06, dielectric-dependent hybrid and spin–orbit levels of a strained layer in the DFT code, 2 runs (20 atoms): 127 to 164 s each on 16 vCPUs (AMD EPYC, Intel Xeon).", "r²SCAN relaxation of the superlattice (120 atoms): 281 s on 16 vCPUs (Intel Xeon)."]}